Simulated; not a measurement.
{"material": "amorphous Sm₀.₈Zr₀.₂O₁.₁₆N₀.₂₉ on 4H-SiC", "family": "amorphous insulators on GaN and silicon carbide", "design": {"channel": "4H-SiC", "host": "Sm", "guest": "Zr", "share": 0.2, "nitrogen": 0.2}, "what": "one periodic stack of amorphous Sm₀.₈Zr₀.₂O₁.₁₆N₀.₂₉ and 4H-SiC(0001), with two interfaces", "formula": "Sm28Zr7C120H24N12O50Si120", "method": "Quenched from the melt with the learned potential PET-MAD, and partly relaxed in r²SCAN (our DFT code) with the channel's inner planes held. The barriers use this stack's line-up, HSE06 edges for the channel, and dielectric-dependent PBE0 edges for the vibrating glass. The channel is two mirrored halves, whose backs are capped with hydrogen and face each other across a gap.", "check_against_measurements": {"summary": "Barriers for holes were compared with 18 photoemission values from three groups, mostly of simple oxides on GaN. A change of insulator within one group's values was 0.63 eV off, against 1.03 eV for predicting no change, but among the metal oxides alone it was hardly better than predicting no change. Barriers for electrons failed the same check (1.6 eV off, no better than no change), and oxynitrides, the interface's own dipole and the other properties are unchecked.", "properties": {"barrier for holes": {"bar": "missed, with an error in a change of 0.63 eV, where 0.5 was allowed and predicting no change gives 1.03", "least_change_taken_as_resolved": "0.65 eV"}}, "failed": {"barrier for electrons": "an error in a change of 1.63 eV, against a bar of 0.50 and 1.60 for predicting no change"}}, "known_limit": "Against 12 measured cases on GaN and SiC, ten of this method's conduction edges were within about 0.8 eV, as often high as low. MgO's was about 3 eV too low, and that of an oxide of Al and Ti 1.5 eV too high. So a change in the barrier for electrons between insulators was no better than predicting none. Where our DFT code holds a lanthanide's 4f shell in the core, it uses pslibrary's PAW files with an added f projector. That projector was set by agreement with VASP, so a repeat in VASP isn't wholly independent.", "caveats": ["The learned potential treated Sm as Y. DFT has Sm with its 4f shell in the core, so the edges leave out any 4f levels.", "By our own rule, a cell is partly crystallised if its cations' strongest Bragg peak is over half a perfect crystal's. Glassy ones have 0.15 to 0.4 of it, and some lie between.", "The hybrid's gaps of these glasses can miss those of real films by about 2 eV either way. Silica's is 9.9 eV against a measured 8.9 (Afanas'ev and Stesmans, 2000), and MgO's barriers on GaN are 2.3 eV for holes and 0.1 for electrons, against a measured 1.2 and 2.8 (Supardan and colleagues, 2019)."], "quench_ps": 13.8, "partly_crystallised": false, "strongest_bragg_peak_of_the_cations": 0.388, "barriers_ev": {"electrons": -0.035, "holes": 0.973}, "r2scan_gap_at_one_k_point_ev": 1.157, "largest_force_left_ev_angstrom": 0.078, "structure_from_learned_potential": {"lattice_angstrom": [[9.228, 5.328, 0.0], [-9.228, 5.328, 0.0], [0.0, 0.0, 44.811]], "sites_fractional": [["Si", 0.0015, 0.5088, 0.6144], ["Si", 0.1712, 0.8371, 0.613], ["Si", 0.0023, 0.0017, 0.6124], ["Si", 0.1757, 0.3374, 0.6145], ["Si", 0.3353, 0.6685, 0.6108], ["Si", 0.3383, 0.1689, 0.6114], ["Si", 0.5046, 0.5023, 0.6075], ["Si", 0.6636, 0.8325, 0.6133], ["Si", 0.5062, 0.0087, 0.6122], ["Si", 0.6753, 0.3419, 0.612], ["Si", 0.8333, 0.6704, 0.6127], ["Si", 0.837, 0.1695, 0.6134], ["C", 0.1695, 0.6705, 0.5978], ["C", 0.3368, 0.0025, 0.5975], ["C", 0.17, 0.1692, 0.5982], ["C", 0.3359, 0.5021, 0.5968], ["C", 0.5019, 0.8379, 0.5978], ["C", 0.504, 0.3344, 0.5968], ["C", 0.6695, 0.6717, 0.5969], ["C", 0.8334, 0.0002, 0.5987], ["C", 0.6728, 0.1723, 0.5979], ["C", 0.8368, 0.5066, 0.5973], ["C", 0.0033, 0.8359, 0.5983], ["C", 0.0052, 0.3377, 0.5999], ["Si", 0.1666, 0.6673, 0.5559], ["Si", 0.3335, 0.9999, 0.5557], ["Si", 0.1667, 0.1671, 0.556], ["Si", 0.3331, 0.4998, 0.5551], ["Si", 0.5005, 0.8345, 0.5558], ["Si", 0.5008, 0.3335, 0.555], ["Si", 0.6672, 0.6676, 0.5552], ["Si", 0.8331, 1.0, 0.5562], ["Si", 0.6681, 0.1677, 0.5559], ["Si", 0.8343, 0.5012, 0.5558], ["Si", 0.0007, 0.8335, 0.5561], ["Si", 0.0009, 0.3342, 0.5569], ["C", 0.1667, 0.5, 0.5414], ["C", 0.3333, 0.8333, 0.5414], ["C", 0.1667, 1.0, 0.5414], ["C", 0.3333, 0.3333, 0.5414], ["C", 0.5, 0.6667, 0.5414], ["C", 0.5, 0.1667, 0.5414], ["C", 0.6667, 0.5, 0.5414], ["C", 0.8333, 0.8333, 0.5414], ["C", 0.6667, 1.0, 0.5414], ["C", 0.8333, 0.3333, 0.5414], ["C", 0.0, 0.6667, 0.5414], ["C", 0.0, 0.1667, 0.5414], ["Si", 0.1667, 0.5, 0.4992], ["Si", 0.3333, 0.8333, 0.4992], ["Si", 0.1667, 1.0, 0.4992], ["Si", 0.3333, 0.3333, 0.4992], ["Si", 0.5, 0.6667, 0.4992], ["Si", 0.5, 0.1667, 0.4992], ["Si", 0.6667, 0.5, 0.4992], ["Si", 0.8333, 0.8333, 0.4992], ["Si", 0.6667, 1.0, 0.4992], ["Si", 0.8333, 0.3333, 0.4992], ["Si", 0.0, 0.6667, 0.4992], ["Si", 0.0, 0.1667, 0.4992], ["C", 0.1667, 0.6667, 0.4851], ["C", 0.3333, 0.0, 0.4851], ["C", 0.1667, 0.1667, 0.4851], ["C", 0.3333, 0.5, 0.4851], ["C", 0.5, 0.8333, 0.4851], ["C", 0.5, 0.3333, 0.4851], ["C", 0.6667, 0.6667, 0.4851], ["C", 0.8333, 0.0, 0.4851], ["C", 0.6667, 0.1667, 0.4851], ["C", 0.8333, 0.5, 0.4851], ["C", 0.0, 0.8333, 0.4851], ["C", 0.0, 0.3333, 0.4851], ["Si", 0.1667, 0.6667, 0.443], ["Si", 0.3333, 0.0, 0.443], ["Si", 0.1667, 0.1667, 0.443], ["Si", 0.3333, 0.5, 0.443], ["Si", 0.5, 0.8333, 0.443], ["Si", 0.5, 0.3333, 0.443], ["Si", 0.6667, 0.6667, 0.443], ["Si", 0.8333, 0.0, 0.443], ["Si", 0.6667, 0.1667, 0.443], ["Si", 0.8333, 0.5, 0.443], ["Si", 0.0, 0.8333, 0.443], ["Si", 0.0, 0.3333, 0.443], ["C", 1.0, 0.5, 0.4291], ["C", 0.1667, 0.8333, 0.4291], ["C", 0.0, 0.0, 0.4291], ["C", 0.1667, 0.3333, 0.4291], ["C", 0.3333, 0.6667, 0.4291], ["C", 0.3333, 0.1667, 0.4291], ["C", 0.5, 0.5, 0.4291], ["C", 0.6667, 0.8333, 0.4291], ["C", 0.5, 1.0, 0.4291], ["C", 0.6667, 0.3333, 0.4291], ["C", 0.8333, 0.6667, 0.4291], ["C", 0.8333, 0.1667, 0.4291], ["Si", 1.0, 0.5, 0.3868], ["Si", 0.1667, 0.8333, 0.3868], ["Si", 0.0, 0.0, 0.3868], ["Si", 0.1667, 0.3333, 0.3868], ["Si", 0.3333, 0.6667, 0.3868], ["Si", 0.3333, 0.1667, 0.3868], ["Si", 0.5, 0.5, 0.3868], ["Si", 0.6667, 0.8333, 0.3868], ["Si", 0.5, 1.0, 0.3868], ["Si", 0.6667, 0.3333, 0.3868], ["Si", 0.8333, 0.6667, 0.3868], ["Si", 0.8333, 0.1667, 0.3868], ["C", 0.1667, 0.6667, 0.3727], ["C", 0.3333, 0.0, 0.3727], ["C", 0.1667, 0.1667, 0.3727], ["C", 0.3333, 0.5, 0.3727], ["C", 0.5, 0.8333, 0.3727], ["C", 0.5, 0.3333, 0.3727], ["C", 0.6667, 0.6667, 0.3727], ["C", 0.8333, 0.0, 0.3727], ["C", 0.6667, 0.1667, 0.3727], ["C", 0.8333, 0.5, 0.3727], ["C", 0.0, 0.8333, 0.3727], ["C", 0.0, 0.3333, 0.3727], ["H", 0.1667, 0.6667, 0.3488], ["H", 0.3333, 0.0, 0.3488], ["H", 0.1667, 0.1667, 0.3488], ["H", 0.3333, 0.5, 0.3488], ["H", 0.5, 0.8333, 0.3488], ["H", 0.5, 0.3333, 0.3488], ["H", 0.6667, 0.6667, 0.3488], ["H", 0.8333, 0.0, 0.3488], ["H", 0.6667, 0.1667, 0.3488], ["H", 0.8333, 0.5, 0.3488], ["H", 0.0, 0.8333, 0.3488], ["H", 0.0, 0.3333, 0.3488], ["Si", 0.9974, 0.5022, 0.0028], ["Si", 0.1595, 0.8333, 0.0011], ["Si", 0.0, 0.0059, 0.9952], ["Si", 0.159, 0.3403, 0.9997], ["Si", 0.3322, 0.667, 0.0003], ["Si", 0.3388, 0.1647, 0.9987], ["Si", 0.494, 0.4944, 0.9958], ["Si", 0.6631, 0.8312, 0.9992], ["Si", 0.4922, 0.9948, 0.0019], ["Si", 0.6738, 0.3336, 0.9978], ["Si", 0.8294, 0.6689, 0.0004], ["Si", 0.8243, 0.1598, 0.0012], ["C", 0.1665, 0.6685, 0.0146], ["C", 0.3275, 0.9976, 0.0153], ["C", 0.1689, 0.1718, 0.0112], ["C", 0.3308, 0.4998, 0.0135], ["C", 0.4983, 0.8314, 0.0148], ["C", 0.5034, 0.3332, 0.0123], ["C", 0.6596, 0.6629, 0.0132], ["C", 0.832, 0.9974, 0.0134], ["C", 0.6612, 0.1637, 0.0147], ["C", 0.8311, 0.5026, 0.0147], ["C", 0.9959, 0.8373, 0.0138], ["C", 0.9915, 0.33, 0.0151], ["Si", 0.1665, 0.6668, 0.0565], ["Si", 0.3322, 0.0001, 0.0566], ["Si", 0.1671, 0.1675, 0.0547], ["Si", 0.3337, 0.4997, 0.0556], ["Si", 0.5001, 0.8328, 0.0564], ["Si", 0.501, 0.3338, 0.0549], ["Si", 0.6648, 0.6655, 0.0554], ["Si", 0.8336, 0.999, 0.0555], ["Si", 0.6656, 0.1665, 0.0563], ["Si", 0.8328, 0.5003, 0.0564], ["Si", 0.9991, 0.8349, 0.0557], ["Si", 0.9987, 0.333, 0.0567], ["C", 0.1667, 0.5, 0.0701], ["C", 0.3333, 0.8333, 0.0701], ["C", 0.1667, 1.0, 0.0701], ["C", 0.3333, 0.3333, 0.0701], ["C", 0.5, 0.6667, 0.0701], ["C", 0.5, 0.1667, 0.0701], ["C", 0.6667, 0.5, 0.0701], ["C", 0.8333, 0.8333, 0.0701], ["C", 0.6667, 1.0, 0.0701], ["C", 0.8333, 0.3333, 0.0701], ["C", 0.0, 0.6667, 0.0701], ["C", 0.0, 0.1667, 0.0701], ["Si", 0.1667, 0.5, 0.1124], ["Si", 0.3333, 0.8333, 0.1124], ["Si", 0.1667, 1.0, 0.1124], ["Si", 0.3333, 0.3333, 0.1124], ["Si", 0.5, 0.6667, 0.1124], ["Si", 0.5, 0.1667, 0.1124], ["Si", 0.6667, 0.5, 0.1124], ["Si", 0.8333, 0.8333, 0.1124], ["Si", 0.6667, 1.0, 0.1124], ["Si", 0.8333, 0.3333, 0.1124], ["Si", 0.0, 0.6667, 0.1124], ["Si", 0.0, 0.1667, 0.1124], ["C", 0.1667, 0.6667, 0.1265], ["C", 0.3333, 0.0, 0.1265], ["C", 0.1667, 0.1667, 0.1265], ["C", 0.3333, 0.5, 0.1265], ["C", 0.5, 0.8333, 0.1265], ["C", 0.5, 0.3333, 0.1265], ["C", 0.6667, 0.6667, 0.1265], ["C", 0.8333, 0.0, 0.1265], ["C", 0.6667, 0.1667, 0.1265], ["C", 0.8333, 0.5, 0.1265], ["C", 0.0, 0.8333, 0.1265], ["C", 0.0, 0.3333, 0.1265], ["Si", 0.1667, 0.6667, 0.1686], ["Si", 0.3333, 0.0, 0.1686], ["Si", 0.1667, 0.1667, 0.1686], ["Si", 0.3333, 0.5, 0.1686], ["Si", 0.5, 0.8333, 0.1686], ["Si", 0.5, 0.3333, 0.1686], ["Si", 0.6667, 0.6667, 0.1686], ["Si", 0.8333, 0.0, 0.1686], ["Si", 0.6667, 0.1667, 0.1686], ["Si", 0.8333, 0.5, 0.1686], ["Si", 0.0, 0.8333, 0.1686], ["Si", 0.0, 0.3333, 0.1686], ["C", 1.0, 0.5, 0.1825], ["C", 0.1667, 0.8333, 0.1825], ["C", 0.0, 0.0, 0.1825], ["C", 0.1667, 0.3333, 0.1825], ["C", 0.3333, 0.6667, 0.1825], ["C", 0.3333, 0.1667, 0.1825], ["C", 0.5, 0.5, 0.1825], ["C", 0.6667, 0.8333, 0.1825], ["C", 0.5, 1.0, 0.1825], ["C", 0.6667, 0.3333, 0.1825], ["C", 0.8333, 0.6667, 0.1825], ["C", 0.8333, 0.1667, 0.1825], ["Si", 1.0, 0.5, 0.2248], ["Si", 0.1667, 0.8333, 0.2248], ["Si", 0.0, 0.0, 0.2248], ["Si", 0.1667, 0.3333, 0.2248], ["Si", 0.3333, 0.6667, 0.2248], ["Si", 0.3333, 0.1667, 0.2248], ["Si", 0.5, 0.5, 0.2248], ["Si", 0.6667, 0.8333, 0.2248], ["Si", 0.5, 1.0, 0.2248], ["Si", 0.6667, 0.3333, 0.2248], ["Si", 0.8333, 0.6667, 0.2248], ["Si", 0.8333, 0.1667, 0.2248], ["C", 0.1667, 0.6667, 0.2388], ["C", 0.3333, 0.0, 0.2388], ["C", 0.1667, 0.1667, 0.2388], ["C", 0.3333, 0.5, 0.2388], ["C", 0.5, 0.8333, 0.2388], ["C", 0.5, 0.3333, 0.2388], ["C", 0.6667, 0.6667, 0.2388], ["C", 0.8333, 0.0, 0.2388], ["C", 0.6667, 0.1667, 0.2388], ["C", 0.8333, 0.5, 0.2388], ["C", 0.0, 0.8333, 0.2388], ["C", 0.0, 0.3333, 0.2388], ["H", 0.1667, 0.6667, 0.2627], ["H", 0.3333, 0.0, 0.2627], ["H", 0.1667, 0.1667, 0.2627], ["H", 0.3333, 0.5, 0.2627], ["H", 0.5, 0.8333, 0.2627], ["H", 0.5, 0.3333, 0.2627], ["H", 0.6667, 0.6667, 0.2627], ["H", 0.8333, 0.0, 0.2627], ["H", 0.6667, 0.1667, 0.2627], ["H", 0.8333, 0.5, 0.2627], ["H", 0.0, 0.8333, 0.2627], ["H", 0.0, 0.3333, 0.2627], ["Sm", 0.9765, 0.2029, 0.7442], ["O", 0.6338, 0.2825, 0.7307], ["O", 0.1684, 0.8738, 0.9017], ["O", 0.3906, 0.1446, 0.7825], ["Zr", 0.9317, 0.3761, 0.9438], ["Sm", 0.1827, 0.1474, 0.6795], ["O", 0.0697, 0.4326, 0.7257], ["N", 0.4059, 0.0219, 0.7101], ["Sm", 0.0708, 0.6005, 0.8786], ["Sm", 0.4196, 0.5236, 0.6705], ["N", 0.4788, 0.4837, 0.9576], ["Sm", 0.5766, 0.0489, 0.7439], ["Sm", 0.3612, 0.8363, 0.6764], ["N", 0.6046, 0.8086, 0.8417], ["O", 0.6508, 0.8217, 0.6497], ["O", 0.4699, 0.9813, 0.9663], ["O", 0.3527, 0.1561, 0.9621], ["O", 0.4146, 0.0699, 0.8513], ["Sm", 0.1651, 0.7114, 0.7977], ["O", 0.2844, 0.5793, 0.7834], ["Sm", 0.9773, 0.6844, 0.679], ["Zr", 0.7578, 0.9517, 0.808], ["O", 0.8279, 0.6694, 0.9643], ["O", 0.5323, 0.3103, 0.9045], ["Sm", 0.6969, 0.503, 0.9296], ["Sm", 0.7574, 0.5437, 0.8206], ["O", 0.0425, 0.4211, 0.85], ["Sm", 0.244, 0.2586, 0.94], ["O", 0.6757, 0.3494, 0.6476], ["O", 0.2122, 0.2494, 0.7584], ["O", 0.1869, 0.1425, 0.8415], ["O", 0.8222, 0.6804, 0.6484], ["Sm", 0.5471, 0.1502, 0.9326], ["Zr", 0.7605, 0.7832, 0.8666], ["O", 0.9365, 0.2406, 0.9107], ["Sm", 0.489, 0.6181, 0.8043], ["O", 0.2514, 0.3046, 0.8933], ["Zr", 0.2537, 0.6154, 0.7371], ["Sm", 0.2017, 0.9034, 0.7337], ["Sm", 0.5292, 0.2159, 0.6803], ["O", 0.2018, 0.7784, 0.8435], ["N", 0.5574, 0.9569, 0.91], ["Sm", 0.0202, 0.3607, 0.6749], ["O", 0.1789, 0.8407, 0.6498], ["O", 0.0819, 0.864, 0.7785], ["O", 0.3497, 0.172, 0.6475], ["Sm", 0.8184, 0.9801, 0.6795], ["N", 0.7114, 0.338, 0.9602], ["O", 0.3312, 0.6734, 0.9639], ["O", 0.1357, 0.3571, 0.9637], ["O", 0.5423, 0.5027, 0.8397], ["Zr", 0.8911, 0.3357, 0.8148], ["Zr", 0.5259, 0.1404, 0.8139], ["N", 0.0048, 0.0171, 0.9569], ["N", 0.6542, 0.499, 0.7732], ["Sm", 0.7971, 0.0113, 0.9288], ["O", 0.8852, 0.6205, 0.7275], ["O", 0.8903, 0.6813, 0.8634], ["O", 0.6558, 0.8319, 0.9627], ["O", 0.8396, 0.1639, 0.6503], ["N", 0.9421, 0.5418, 0.9211], ["Sm", 0.4142, 0.2958, 0.865], ["Sm", 0.4889, 0.6676, 0.9316], ["O", 0.3431, 0.6614, 0.647], ["O", 0.3, 0.6792, 0.8969], ["O", 0.0113, 0.172, 0.6989], ["Sm", 0.4487, 0.3208, 0.7477], ["O", 0.8882, 0.874, 0.8282], ["O", 0.6894, 0.6991, 0.9085], ["O", 0.4046, 0.6561, 0.7077], ["Sm", 0.448, 0.8687, 0.867], ["Sm", 0.9885, 0.8279, 0.933], ["O", 0.4119, 0.3396, 0.6991], ["O", 0.1485, 0.826, 0.9649], ["O", 0.8942, 0.1479, 0.8282], ["N", 0.9389, 0.5346, 0.7946], ["O", 0.6636, 0.7791, 0.7786], ["Zr", 0.8043, 0.4502, 0.7542], ["O", 0.175, 0.7182, 0.7081], ["O", 0.8295, 0.261, 0.7704], ["O", 0.5093, 0.021, 0.6486], ["Sm", 0.8613, 0.7941, 0.7537], ["O", 0.3147, 0.8139, 0.7594], ["N", 0.203, 0.3478, 0.6527], ["Sm", 0.1449, 0.0888, 0.7929], ["O", 0.8167, 0.1574, 0.9649], ["O", 0.7365, 0.0214, 0.7217], ["Sm", 0.1053, 0.9145, 0.858], ["N", 0.9978, 0.5249, 0.6514], ["O", 0.9233, 0.9632, 0.8883], ["Sm", 0.3033, 0.8211, 0.934], ["O", 0.9257, 0.0175, 0.7744], ["N", 0.7026, 0.3173, 0.83], ["O", 0.5932, 0.0125, 0.7973], ["O", 0.006, 0.9075, 0.7128], ["Sm", 0.0412, 0.2225, 0.8689], ["O", 0.0041, 0.0056, 0.6489]]}, "structure_after_r2scan": {"lattice_angstrom": [[9.228, 5.328, 0.0], [-9.228, 5.328, 0.0], [0.0, 0.0, 44.811]], "sites_fractional": [["Si", 0.9979, 0.5038, 0.6131], ["Si", 0.171, 0.8338, 0.6125], ["Si", 0.004, 0.9996, 0.6121], ["Si", 0.1768, 0.3325, 0.614], ["Si", 0.3312, 0.6654, 0.61], ["Si", 0.3359, 0.164, 0.6109], ["Si", 0.5024, 0.4984, 0.5997], ["Si", 0.6578, 0.8284, 0.6127], ["Si", 0.5056, 0.0072, 0.6114], ["Si", 0.6731, 0.345, 0.6109], ["Si", 0.8325, 0.6691, 0.6119], ["Si", 0.8367, 0.1685, 0.6138], ["C", 0.1669, 0.6669, 0.5972], ["C", 0.336, 0.9996, 0.5972], ["C", 0.1695, 0.1661, 0.5977], ["C", 0.3354, 0.5001, 0.5964], ["C", 0.4988, 0.8354, 0.5975], ["C", 0.5001, 0.3309, 0.5957], ["C", 0.6669, 0.6687, 0.5965], ["C", 0.8315, 0.9969, 0.5995], ["C", 0.6726, 0.1735, 0.5983], ["C", 0.8355, 0.5059, 0.5964], ["C", 0.0029, 0.8336, 0.5981], ["C", 0.0056, 0.3348, 0.5997], ["Si", 0.1662, 0.6672, 0.5557], ["Si", 0.3329, 0.999, 0.5555], ["Si", 0.1662, 0.166, 0.5558], ["Si", 0.3321, 0.4995, 0.554], ["Si", 0.4998, 0.8346, 0.5555], ["Si", 0.4997, 0.3315, 0.5537], ["Si", 0.6679, 0.6682, 0.554], ["Si", 0.8326, 0.9997, 0.5565], ["Si", 0.6687, 0.1684, 0.556], ["Si", 0.8347, 0.5012, 0.5553], ["Si", 0.0012, 0.8329, 0.556], ["Si", 0.0008, 0.333, 0.5569], ["C", 0.1667, 0.5, 0.5414], ["C", 0.3333, 0.8333, 0.5414], ["C", 0.1667, 1.0, 0.5414], ["C", 0.3333, 0.3333, 0.5414], ["C", 0.5, 0.6667, 0.5414], ["C", 0.5, 0.1667, 0.5414], ["C", 0.6667, 0.5, 0.5414], ["C", 0.8333, 0.8333, 0.5414], ["C", 0.6667, 1.0, 0.5414], ["C", 0.8333, 0.3333, 0.5414], ["C", 0.0, 0.6667, 0.5414], ["C", 0.0, 0.1667, 0.5414], ["Si", 0.1667, 0.5, 0.4992], ["Si", 0.3333, 0.8333, 0.4992], ["Si", 0.1667, 1.0, 0.4992], ["Si", 0.3333, 0.3333, 0.4992], ["Si", 0.5, 0.6667, 0.4992], ["Si", 0.5, 0.1667, 0.4992], ["Si", 0.6667, 0.5, 0.4992], ["Si", 0.8333, 0.8333, 0.4992], ["Si", 0.6667, 1.0, 0.4992], ["Si", 0.8333, 0.3333, 0.4992], ["Si", 0.0, 0.6667, 0.4992], ["Si", 0.0, 0.1667, 0.4992], ["C", 0.1667, 0.6667, 0.4851], ["C", 0.3333, 0.0, 0.4851], ["C", 0.1667, 0.1667, 0.4851], ["C", 0.3333, 0.5, 0.4851], ["C", 0.5, 0.8333, 0.4851], ["C", 0.5, 0.3333, 0.4851], ["C", 0.6667, 0.6667, 0.4851], ["C", 0.8333, 0.0, 0.4851], ["C", 0.6667, 0.1667, 0.4851], ["C", 0.8333, 0.5, 0.4851], ["C", 0.0, 0.8333, 0.4851], ["C", 0.0, 0.3333, 0.4851], ["Si", 0.1667, 0.6667, 0.443], ["Si", 0.3333, 0.0, 0.443], ["Si", 0.1667, 0.1667, 0.443], ["Si", 0.3333, 0.5, 0.443], ["Si", 0.5, 0.8333, 0.443], ["Si", 0.5, 0.3333, 0.443], ["Si", 0.6667, 0.6667, 0.443], ["Si", 0.8333, 0.0, 0.443], ["Si", 0.6667, 0.1667, 0.443], ["Si", 0.8333, 0.5, 0.443], ["Si", 0.0, 0.8333, 0.443], ["Si", 0.0, 0.3333, 0.443], ["C", 1.0, 0.5, 0.4291], ["C", 0.1667, 0.8333, 0.4291], ["C", 0.0, 0.0, 0.4291], ["C", 0.1667, 0.3333, 0.4291], ["C", 0.3333, 0.6667, 0.4291], ["C", 0.3333, 0.1667, 0.4291], ["C", 0.5, 0.5, 0.4291], ["C", 0.6667, 0.8333, 0.4291], ["C", 0.5, 1.0, 0.4291], ["C", 0.6667, 0.3333, 0.4291], ["C", 0.8333, 0.6667, 0.4291], ["C", 0.8333, 0.1667, 0.4291], ["Si", 1.0, 0.5, 0.3868], ["Si", 0.1667, 0.8333, 0.3868], ["Si", 0.0, 0.0, 0.3868], ["Si", 0.1667, 0.3333, 0.3868], ["Si", 0.3333, 0.6667, 0.3868], ["Si", 0.3333, 0.1667, 0.3868], ["Si", 0.5, 0.5, 0.3868], ["Si", 0.6667, 0.8333, 0.3868], ["Si", 0.5, 1.0, 0.3868], ["Si", 0.6667, 0.3333, 0.3868], ["Si", 0.8333, 0.6667, 0.3868], ["Si", 0.8333, 0.1667, 0.3868], ["C", 0.1667, 0.6667, 0.3727], ["C", 0.3333, 0.0, 0.3727], ["C", 0.1667, 0.1667, 0.3727], ["C", 0.3333, 0.5, 0.3727], ["C", 0.5, 0.8333, 0.3727], ["C", 0.5, 0.3333, 0.3727], ["C", 0.6667, 0.6667, 0.3727], ["C", 0.8333, 0.0, 0.3727], ["C", 0.6667, 0.1667, 0.3727], ["C", 0.8333, 0.5, 0.3727], ["C", 0.0, 0.8333, 0.3727], ["C", 0.0, 0.3333, 0.3727], ["H", 0.1667, 0.6667, 0.3488], ["H", 0.3333, 0.0, 0.3488], ["H", 0.1667, 0.1667, 0.3488], ["H", 0.3333, 0.5, 0.3488], ["H", 0.5, 0.8333, 0.3488], ["H", 0.5, 0.3333, 0.3488], ["H", 0.6667, 0.6667, 0.3488], ["H", 0.8333, 0.0, 0.3488], ["H", 0.6667, 0.1667, 0.3488], ["H", 0.8333, 0.5, 0.3488], ["H", 0.0, 0.8333, 0.3488], ["H", 0.0, 0.3333, 0.3488], ["Si", 0.9984, 0.5046, 0.0087], ["Si", 0.1597, 0.8353, 0.0019], ["Si", 0.0014, 0.0037, 0.9953], ["Si", 0.162, 0.3374, 0.9996], ["Si", 0.3346, 0.6636, 0.0012], ["Si", 0.3437, 0.1634, 0.9998], ["Si", 0.4954, 0.4927, 0.9968], ["Si", 0.6634, 0.8288, 0.9996], ["Si", 0.4891, 0.9881, 0.0022], ["Si", 0.6773, 0.3323, 0.9982], ["Si", 0.831, 0.6693, 0.0012], ["Si", 0.8191, 0.1531, 0.0004], ["C", 0.1681, 0.6686, 0.0146], ["C", 0.3284, 0.9956, 0.016], ["C", 0.1706, 0.1704, 0.0111], ["C", 0.3306, 0.4963, 0.014], ["C", 0.4988, 0.8284, 0.0154], ["C", 0.5068, 0.3332, 0.0129], ["C", 0.6608, 0.6617, 0.0136], ["C", 0.8331, 0.9967, 0.0133], ["C", 0.6596, 0.1598, 0.0143], ["C", 0.8322, 0.5025, 0.0154], ["C", 0.9957, 0.8364, 0.0145], ["C", 0.9908, 0.3299, 0.0133], ["Si", 0.1675, 0.6678, 0.0573], ["Si", 0.3324, 0.9999, 0.0569], ["Si", 0.1681, 0.1673, 0.0547], ["Si", 0.3341, 0.499, 0.0558], ["Si", 0.5005, 0.8322, 0.0566], ["Si", 0.5017, 0.3336, 0.0552], ["Si", 0.6649, 0.6656, 0.0556], ["Si", 0.8331, 0.9984, 0.0554], ["Si", 0.6644, 0.1649, 0.0561], ["Si", 0.8321, 0.5004, 0.0574], ["Si", 0.9989, 0.8353, 0.056], ["Si", 0.9982, 0.3322, 0.057], ["C", 0.1667, 0.5, 0.0701], ["C", 0.3333, 0.8333, 0.0701], ["C", 0.1667, 1.0, 0.0701], ["C", 0.3333, 0.3333, 0.0701], ["C", 0.5, 0.6667, 0.0701], ["C", 0.5, 0.1667, 0.0701], ["C", 0.6667, 0.5, 0.0701], ["C", 0.8333, 0.8333, 0.0701], ["C", 0.6667, 1.0, 0.0701], ["C", 0.8333, 0.3333, 0.0701], ["C", 0.0, 0.6667, 0.0701], ["C", 0.0, 0.1667, 0.0701], ["Si", 0.1667, 0.5, 0.1124], ["Si", 0.3333, 0.8333, 0.1124], ["Si", 0.1667, 1.0, 0.1124], ["Si", 0.3333, 0.3333, 0.1124], ["Si", 0.5, 0.6667, 0.1124], ["Si", 0.5, 0.1667, 0.1124], ["Si", 0.6667, 0.5, 0.1124], ["Si", 0.8333, 0.8333, 0.1124], ["Si", 0.6667, 1.0, 0.1124], ["Si", 0.8333, 0.3333, 0.1124], ["Si", 0.0, 0.6667, 0.1124], ["Si", 0.0, 0.1667, 0.1124], ["C", 0.1667, 0.6667, 0.1265], ["C", 0.3333, 0.0, 0.1265], ["C", 0.1667, 0.1667, 0.1265], ["C", 0.3333, 0.5, 0.1265], ["C", 0.5, 0.8333, 0.1265], ["C", 0.5, 0.3333, 0.1265], ["C", 0.6667, 0.6667, 0.1265], ["C", 0.8333, 0.0, 0.1265], ["C", 0.6667, 0.1667, 0.1265], ["C", 0.8333, 0.5, 0.1265], ["C", 0.0, 0.8333, 0.1265], ["C", 0.0, 0.3333, 0.1265], ["Si", 0.1667, 0.6667, 0.1686], ["Si", 0.3333, 0.0, 0.1686], ["Si", 0.1667, 0.1667, 0.1686], ["Si", 0.3333, 0.5, 0.1686], ["Si", 0.5, 0.8333, 0.1686], ["Si", 0.5, 0.3333, 0.1686], ["Si", 0.6667, 0.6667, 0.1686], ["Si", 0.8333, 0.0, 0.1686], ["Si", 0.6667, 0.1667, 0.1686], ["Si", 0.8333, 0.5, 0.1686], ["Si", 0.0, 0.8333, 0.1686], ["Si", 0.0, 0.3333, 0.1686], ["C", 1.0, 0.5, 0.1825], ["C", 0.1667, 0.8333, 0.1825], ["C", 0.0, 0.0, 0.1825], ["C", 0.1667, 0.3333, 0.1825], ["C", 0.3333, 0.6667, 0.1825], ["C", 0.3333, 0.1667, 0.1825], ["C", 0.5, 0.5, 0.1825], ["C", 0.6667, 0.8333, 0.1825], ["C", 0.5, 1.0, 0.1825], ["C", 0.6667, 0.3333, 0.1825], ["C", 0.8333, 0.6667, 0.1825], ["C", 0.8333, 0.1667, 0.1825], ["Si", 1.0, 0.5, 0.2248], ["Si", 0.1667, 0.8333, 0.2248], ["Si", 0.0, 0.0, 0.2248], ["Si", 0.1667, 0.3333, 0.2248], ["Si", 0.3333, 0.6667, 0.2248], ["Si", 0.3333, 0.1667, 0.2248], ["Si", 0.5, 0.5, 0.2248], ["Si", 0.6667, 0.8333, 0.2248], ["Si", 0.5, 1.0, 0.2248], ["Si", 0.6667, 0.3333, 0.2248], ["Si", 0.8333, 0.6667, 0.2248], ["Si", 0.8333, 0.1667, 0.2248], ["C", 0.1667, 0.6667, 0.2388], ["C", 0.3333, 0.0, 0.2388], ["C", 0.1667, 0.1667, 0.2388], ["C", 0.3333, 0.5, 0.2388], ["C", 0.5, 0.8333, 0.2388], ["C", 0.5, 0.3333, 0.2388], ["C", 0.6667, 0.6667, 0.2388], ["C", 0.8333, 0.0, 0.2388], ["C", 0.6667, 0.1667, 0.2388], ["C", 0.8333, 0.5, 0.2388], ["C", 0.0, 0.8333, 0.2388], ["C", 0.0, 0.3333, 0.2388], ["H", 0.1667, 0.6667, 0.2627], ["H", 0.3333, 0.0, 0.2627], ["H", 0.1667, 0.1667, 0.2627], ["H", 0.3333, 0.5, 0.2627], ["H", 0.5, 0.8333, 0.2627], ["H", 0.5, 0.3333, 0.2627], ["H", 0.6667, 0.6667, 0.2627], ["H", 0.8333, 0.0, 0.2627], ["H", 0.6667, 0.1667, 0.2627], ["H", 0.8333, 0.5, 0.2627], ["H", 0.0, 0.8333, 0.2627], ["H", 0.0, 0.3333, 0.2627], ["Sm", 0.964, 0.1759, 0.7434], ["O", 0.6448, 0.2745, 0.7292], ["O", 0.1899, 0.903, 0.9029], ["O", 0.4042, 0.1333, 0.7824], ["Zr", 0.9521, 0.367, 0.9451], ["Sm", 0.1955, 0.1405, 0.6822], ["O", 0.0652, 0.4192, 0.7287], ["N", 0.3915, 0.0196, 0.7112], ["Sm", 0.0691, 0.5666, 0.8791], ["Sm", 0.448, 0.5265, 0.667], ["N", 0.4798, 0.4771, 0.9585], ["Sm", 0.5659, 0.0263, 0.7466], ["Sm", 0.37, 0.827, 0.6763], ["N", 0.6063, 0.7885, 0.8419], ["O", 0.6297, 0.8012, 0.6489], ["O", 0.462, 0.961, 0.9668], ["O", 0.3695, 0.1543, 0.964], ["O", 0.4061, 0.0577, 0.8507], ["Sm", 0.1798, 0.6832, 0.7986], ["O", 0.2941, 0.5479, 0.7807], ["Sm", 0.972, 0.677, 0.6778], ["Zr", 0.7518, 0.9284, 0.8085], ["O", 0.8293, 0.6633, 0.9653], ["O", 0.5152, 0.2862, 0.9081], ["Sm", 0.6756, 0.4909, 0.933], ["Sm", 0.7916, 0.5493, 0.8219], ["O", 0.051, 0.4022, 0.8454], ["Sm", 0.2556, 0.2474, 0.9396], ["O", 0.6635, 0.3748, 0.6456], ["O", 0.2051, 0.2022, 0.7511], ["O", 0.1953, 0.1414, 0.8404], ["O", 0.814, 0.6854, 0.6474], ["Sm", 0.5645, 0.1345, 0.9343], ["Zr", 0.7523, 0.7539, 0.8662], ["O", 0.9274, 0.2501, 0.9084], ["Sm", 0.5014, 0.5915, 0.8036], ["O", 0.2601, 0.309, 0.8924], ["Zr", 0.2592, 0.5962, 0.7364], ["Sm", 0.1839, 0.8751, 0.734], ["Sm", 0.5501, 0.2118, 0.6793], ["O", 0.2047, 0.7541, 0.8452], ["N", 0.5635, 0.9351, 0.9095], ["Sm", 0.0402, 0.3701, 0.6752], ["O", 0.1819, 0.834, 0.6493], ["O", 0.0884, 0.8388, 0.7822], ["O", 0.3555, 0.1665, 0.6467], ["Sm", 0.8216, 0.9611, 0.6783], ["N", 0.7313, 0.3443, 0.9613], ["O", 0.3311, 0.6597, 0.9651], ["O", 0.1356, 0.3497, 0.9633], ["O", 0.5844, 0.5184, 0.8466], ["Zr", 0.8862, 0.3085, 0.8139], ["Zr", 0.5315, 0.1319, 0.8154], ["N", 0.0084, 0.0155, 0.957], ["N", 0.6665, 0.4993, 0.774], ["Sm", 0.7978, 0.9945, 0.9272], ["O", 0.8971, 0.6064, 0.7281], ["O", 0.907, 0.668, 0.8687], ["O", 0.6568, 0.826, 0.9633], ["O", 0.8414, 0.164, 0.6506], ["N", 0.0216, 0.5646, 0.9294], ["Sm", 0.4249, 0.2899, 0.8653], ["Sm", 0.4848, 0.6672, 0.9297], ["O", 0.3295, 0.6447, 0.6459], ["O", 0.3069, 0.6621, 0.895], ["O", 0.0099, 0.1649, 0.6972], ["Sm", 0.4544, 0.3066, 0.7456], ["O", 0.8661, 0.8207, 0.8255], ["O", 0.7067, 0.7069, 0.9106], ["O", 0.4061, 0.63, 0.7061], ["Sm", 0.4525, 0.858, 0.8653], ["Sm", 0.9832, 0.8205, 0.9311], ["O", 0.4332, 0.344, 0.697], ["O", 0.1456, 0.832, 0.9662], ["O", 0.9023, 0.1256, 0.8249], ["N", 0.9479, 0.5068, 0.7929], ["O", 0.6467, 0.7731, 0.7763], ["Zr", 0.8122, 0.4349, 0.7541], ["O", 0.1777, 0.6948, 0.7069], ["O", 0.8023, 0.2266, 0.7708], ["O", 0.5153, 0.0186, 0.6479], ["Sm", 0.8397, 0.7664, 0.7535], ["O", 0.3258, 0.7955, 0.7578], ["N", 0.2177, 0.3449, 0.6515], ["Sm", 0.1464, 0.0684, 0.7921], ["O", 0.8077, 0.1454, 0.9638], ["O", 0.728, 0.002, 0.7211], ["Sm", 0.1188, 0.9051, 0.8578], ["N", 0.9848, 0.5134, 0.6499], ["O", 0.9265, 0.9528, 0.8851], ["Sm", 0.2789, 0.7946, 0.9341], ["O", 0.9202, 0.9899, 0.7748], ["N", 0.7115, 0.3052, 0.8324], ["O", 0.5844, 0.9885, 0.8032], ["O", 0.9808, 0.8874, 0.7112], ["Sm", 0.0449, 0.2047, 0.8675], ["O", 0.0156, 0.0035, 0.6483]]}, "definitions": "The barrier for holes is the channel's valence edge less the insulator's, and that for electrons is the insulator's conduction edge less the channel's. By our own rule, the glass's valence edge passes over one filled level for every 20 anions, which in oxides usually puts it 0.2 to 0.7 eV under the highest, and with nitrogen can put it further. Its conduction edge passes over up to as many empty levels that are spread over fewer than ten atoms.", "run_times": ["r²SCAN and HSE06 on the channel's crystal in our DFT code (8 atoms): 8 s on 16 vCPUs (Intel Xeon).", "melt, quench and vibrations of the glass with PET-MAD, 6 runs (98 atoms): 1,745 to 1,805 s each on 4 vCPUs (AMD EPYC).", "r²SCAN relaxation of the glass in our DFT code, 6 runs (98 atoms): 233 to 670 s each on 16 vCPUs (Intel Xeon).", "levels of the glass in our DFT code, once with HSE06 and twice with dielectric-dependent PBE0, 6 runs (98 atoms): 422 to 755 s each on 16 vCPUs (Intel Xeon).", "melt and quench of the insulator on the channel with PET-MAD, 10 runs (265 atoms): 437 to 1,484 s each on 16 vCPUs (AMD EPYC, Intel Xeon).", "r²SCAN relaxation of the stack in our DFT code, 10 runs (361 atoms): 215 to 833 s each on 16 vCPUs (Intel Xeon)."]}